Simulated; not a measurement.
{"formula": "Ba3Sr2Mg2Au4", "space_group": "P-3m1", "property": "optical response and colour of a metal", "method": {"name": "r²SCAN+rVV10", "program": "dft", "known_error": "In our tests on 21 metals, its reflectance near 633 nm missed the measured one by 4 percentage points in the median, but by 19 to 28 in copper, TiN and AuAl₂, and in an earlier test by 38 in VN."}, "notes": ["The spectrum is that of independent particles, without local fields or spin–orbit coupling. The free electrons' damping isn't calculated, but taken as 0.1 eV. The transitions between bands are smeared by 0.1 eV, and their lifetimes, which would smooth peaks and dips, are left out.", "A reflectance is a flat surface's at normal incidence, and the colour is that of its mirror reflection in daylight. They and ε are means over polarisations. The film is free-standing and has that mean ε, and the sunlight is AM1.5G. The sphere is far smaller than the wavelength, and a value for a range is a mean over photon energy.", "r²SCAN+rVV10 puts the filled d bands of Au too high, so any transitions from them begin too low, in a true metal by some tenths of an eV. Local fields would change ε most for light polarised perpendicular to its layers.", "The lowest plasmon is taken as the first energy at which ε₁ rises through zero with an ε₂ under 2, or under 5 if that zero is sharp. The strongest peak of energy loss can lie far higher."], "values": {"unscreened_plasma_energy_of_free_electrons_eV": 2.67, "least_unscreened_plasma_energy_over_polarisations_eV": 2.03, "polarisation_of_plasmon_and_onset": "across c", "lowest_plasmon_eV": 3.7, "interband_onset_eV": null, "width_of_clear_window_above_plasmon_eV": 0.21, "reflectance_percent": {"450 nm": 66, "550 nm": 66, "633 nm": 69, "650 nm": 70}, "permittivity_at_633_nm": {"ε1": -10, "ε2": 9.0}, "interband_ε2": {"0.5 eV": 63, "0.75 eV": 48, "1 eV": 32, "1.25 eV": 25, "1.5 eV": 20, "2 eV": 8.5, "3 eV": 2.1, "5 eV": 5.0}, "plasmonic_quality_−ε1/ε2_at_633_nm": 1.1, "colour_CIELAB": {"L*": 85, "a*": 1, "b*": 1, "C*": 1}, "sunlight_absorbed_by_an_opaque_piece_percent": 32, "daylight_through_a_10_nm_film_percent": 47, "width_of_hyperbolic_range_eV": 0.0, "absorption_of_a_small_sphere_in_water_um2_per_um3": {"400 to 700 nm": 56, "700 to 1350 nm": 5.6}, "mean_interband_ε2_from_800_to_2500_nm": 35}, "structure": {"cell": {"a": 4.715, "c": 19.69}, "sites": [["Ba", "1a", 0, 0, 0], ["Ba", "2c", 0, 0, 0.2432], ["Sr", "2d", "1/3", "2/3", 0.4164], ["Mg", "2d", "1/3", "2/3", 0.8773], ["Au", "2d", "1/3", "2/3", 0.1204], ["Au", "2d", "1/3", "2/3", 0.6614]], "relaxed_in": "r²SCAN+rVV10", "starting_structure": "a calculated one from the Alexandria database"}, "ground_state": {"method": "r²SCAN+rVV10", "program": "dft", "energy_above_hull_meV_per_atom": 89, "magnetic_order": "none"}, "notes_on_the_results": {"notes": ["The free electrons' plasma energy is 2.67 eV (2.9 across c and 2.0 along c). The plasmon is given for light polarised across c, where the crystal conducts best. With the transitions between bands, the lowest plasmon lies at 3.70 eV, where that polarisation's ε₁ rises through zero and ε₂, with the free electrons' part, is 0.68. By axis, the lowest plasmons are: 3.70 eV across c and 3.62 eV along c.", "Up to 8 eV, the mean ε₂ of the transitions between bands has a local peak of 5.2 at 5.1 eV. For light polarised across c, the ε₂ of the transitions between bands is already over 1 at 0.3 eV, the lowest energy that is looked at, so no onset is given. But it falls under 1 higher up. Counting only energies below 5 eV, it stays there longest from 3.19 eV, and that stretch ends at 3.91 eV. It stays under 1 from the plasmon up to 3.91 eV, which is a clear window of 0.21 eV.", "At 633 nm, depending on the polarisation, it reflects 71% across c and 64% along c, a contrast of 7 points.", "Between 0.5 and 5 eV, a small sphere of it in water absorbs with its most prominent peak at 3.13 eV, where its cross-section for each volume is 201 μm² per μm³ and ε is −3.2 + 1.2i for the polarisation that absorbs most. The sphere's plasmon needs ε₁ near −3.5 and a small ε₂.", "From 5.05 eV to 5.42 eV, ε₁ is negative for one polarisation and positive for another, and that is the widest of several such stretches. But to count as hyperbolic it has to be larger in size than ε₂ in both, and no such range is 0.05 eV wide. Within that stretch it comes nearest at 5.17 eV, where ε is 1.1 + 5.1i across c and −1.2 + 5.3i along c."]}, "run_times": {"this_property": ["r²SCAN+rVV10 single point with independent-particle optics (11 atoms, 225 k-points, 200 bands, k·p interpolation between the k-points): 42 s on 16 vCPUs (AMD EPYC)."]}}